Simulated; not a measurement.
{"formula": "La5AuIn2", "space_group": "Pbam", "property": "electric field gradients and quadrupole couplings", "method": {"name": "r²SCAN", "program": "dft", "known_error": "These runs use's own PAW data, which differ from the ground state's."}, "notes": ["The gradients are for atoms at rest. Vzz is the tensor's principal value of largest size. A coupling is the size of eQVzz/h, for the isotope's tabulated quadrupole moment Q (Stone, IAEA, INDC(NDS)-0833, 2021). A site's number counts its element's sites in the structure's order.", "Spin–orbit coupling is left out, which can move the gradients at and beside Au and In. In our tests it moved some heavy elements' by next to nothing, and Bi's in Bi₂Se₃ by over half.", "At La1, La2, La3 and In, a coarser mesh of k-points may change the gradient by up to a quarter, or by 0.04 × 10²¹ V/m² where it is small."], "structure": {"cell": {"a": 7.116, "b": 13.609, "c": 5.302}, "sites": [["La", "2a", 0, 0, 0], ["La", "4g", 0.1295, 0.2822, 0], ["La", "4h", 0.1536, 0.5909, 0.5], ["Au", "2c", 0, 0.5, 0], ["In", "4h", 0.1119, 0.8467, 0.5]], "relaxed_in": "r²SCAN", "starting_structure": "a calculated one from the Alexandria database"}, "values": {"sites": {"La1": {"Vzz_1e21_V_per_m2": 7.01, "asymmetry": 0.55, "isotope": "139La", "quadrupole_coupling_size_MHz": 34.9, "highest_NQR_line_MHz": 7.25}, "La2": {"Vzz_1e21_V_per_m2": 12.2, "asymmetry": 0.29, "isotope": "139La", "quadrupole_coupling_size_MHz": 60.9, "highest_NQR_line_MHz": 12.9}, "La3": {"Vzz_1e21_V_per_m2": 4.67, "asymmetry": 0.13, "isotope": "139La", "quadrupole_coupling_size_MHz": 23.3, "highest_NQR_line_MHz": 4.98}, "Au": {"Vzz_1e21_V_per_m2": -10.9, "asymmetry": 0.74, "Vzz_axis": "at 82° to its shortest bond (to La)", "isotope": "197Au", "quadrupole_coupling_size_MHz": 144, "highest_NQR_line_MHz": 78.2}, "In": {"Vzz_1e21_V_per_m2": 5.31, "asymmetry": 0.28, "isotope": "115In", "quadrupole_coupling_size_MHz": 99.0, "highest_NQR_line_MHz": 16.4}}}, "ground_state": {"method": "r²SCAN", "program": "dft", "energy_above_hull_meV_per_atom": 34, "magnetic_order": "none"}, "notes_on_the_results": {"notes": ["By Löwdin's projections in the DFT code, Au's d orbitals hold 9.54 electrons, and dxy + dx²−y² − (dxz + dyz)/2 − dz² is −0.04, with z along the axis of Vzz. These counts move charge from anions to cations, so they compare only between sites with like neighbours, and to about 0.03 electron. A positive imbalance makes Vzz more positive, but uneven p orbitals, which aren't counted, often outweigh it.", "The gradient at Au is less sure than the known error says. Those of linear gold(I) were 11 to 38% too small, and those of square-planar gold(III) up to 1.9 mm/s off, most of all where the measured one is near zero."]}, "run_times": {"this_property": ["r²SCAN single point with electric field gradients (16 atoms, 378 k-points): 5.0 min on 4 vCPUs (Intel Xeon).", "r²SCAN single point with electric field gradients on a coarser k-mesh as a check (16 atoms, 180 k-points): 89 s on 4 vCPUs (Intel Xeon).", "r²SCAN single point (16 atoms, 180 k-points): 26 s on 16 vCPUs (AMD EPYC).", "Together these used 33 vCPU-minutes."]}}